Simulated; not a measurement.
{"material": "Ni₂Ga₃ on CdZnTe₂(001)", "family": "metallic compounds on III–V and II–VI semiconductors", "design": {"semiconductor": "CdZnTe2", "face": "(001)", "contact": "Ni2Ga3"}, "name": "Ni₂Ga₃ on CdZnTe₂(001)", "semiconductor": "CdZnTe2", "semiconductor_face": "(001)", "contact": "Ni2Ga3", "contact_structure": "relaxed from COD 7221118", "contact_space_group": "P-3m1", "spin": "none, so any magnetic order is left out", "terminating_element": null, "segregated_element": null, "method": "Periodic cells of alternating semiconductor and contact, each with two interfaces and its own orientation of the contact, which takes the strain. The learned potential PET-MAD chose each cell's endings and arrangement. Our DFT code then relaxed all but the semiconductor's middle in r²SCAN (PAW, 480 eV). A barrier joins r²SCAN's Fermi level to the bulk's HSE06 band edges through the electrostatic potential in that middle, with spin–orbit coupling in the valence edge. It and the interface energy are means of the cell's two interfaces. The interface energy is against the bulk semiconductor and the strained contact, whose strain energy is the learned potential's, at the chemical potentials given, which are in the middle of any range that is left free, and against the pure element for any added atoms. That with no reservoir has each cell at the potentials that favour it least, of those that the two crystals allow with the difference between the two mixed elements held as given. A relaxation has settled once its forces are under 0.12 eV/Å and the next step promises under 0.03 eV, or once they are under 0.35 eV/Å and two steps have gained under 0.03 eV.", "check_against_measurements": {"summary": "This method failed its comparison with measurements on such contacts. Against 47 published barriers of cleanly laid contacts on III–V crystals, nearly all pure metals and two on an antimony-covered face, it was 0.30 eV off (root mean square), and 0.19 eV too low on average. The difference between two contacts on one crystal was 0.22 eV off, which is worse than the 0.17 eV of predicting none, though the difference between two semiconductors under one metal did beat that. These compounds, the ordered alloys and interface energies are unchecked. So these values are this method's, and aren't known to be a real contact's.", "properties": {}}, "notes": ["every interface is clean and at 0 K; the search lets the outer 3 to 4 Å of each crystal mix, which for a reactive metal can take up most or all of the contact, as that may be only 11 Å thick", "the search is short and can miss the lowest arrangement, and the barriers have no image lowering or band bending", "the k-mesh is shifted to leave out the zone's centre, so states at a band's very edge aren't sampled; a negative barrier means that the Fermi level lies in the band, and its size is rough", "VASP supplied the band edges' small steps from the k-mesh to the true extrema, and the spin–orbit shift", "the two mixed elements' chemical potentials differ as the energies of formation of CdTe and ZnTe do, or as nearly as the contact allows", "CdZnTe₂ is an ordered crystal, which stands for the alloy with equal parts", "a parent compound's calculated gap is 0.2 to 0.4 eV too narrow, so this crystal's is probably narrower than the real alloy's", "the comparison with measurements above has no II–VI crystal; in a separate one, electron barriers on ZnS, ZnTe and CdTe were nearly 0.4 eV too low"], "caution": "Some of these results are doubtful; see the notes after them.", "electron_barrier_eV": 0.64, "hole_barrier_eV": 0.84, "hse06_band_gap_eV": 1.48, "interface_energy_J_per_m2": 1.14, "interface_energy_with_no_reservoir_J_per_m2": 1.51, "values_are": "means over the cells", "cells_without_a_result": 0, "barrier_standard_error_eV": 0.08, "barrier_standard_error_is": "from the 0.14 eV by which such a contact's cells usually scatter", "chemical_potentials_against_the_elements_eV": {"Cd": -0.56, "Zn": -0.56, "Te": -0.56, "Ni": -0.53, "Ga": -0.35}, "cells": [{"contact_face": "(10-11)", "contact_strains_percent": [0.4, -0.6], "area_angstrom2": 119.8, "formula": "Cd24Ga74Ni41Te55Zn24", "electron_barrier_eV": 0.65, "hole_barrier_eV": 0.82, "interface_energy_J_per_m2": 1.12, "k_mesh": [4, 2, 1], "largest_force_eV_per_angstrom": 0.034, "relaxation_settled": true, "thickest_mixed_layer_angstrom": 0.0, "contact_atoms": 115, "contact_atoms_over_3.6_angstrom_from_the_semiconductors": 85, "structure_from_the_learned_potential": {"lattice_angstrom": [[4.468, 4.468, 0.0], [-13.403, 13.403, 0.0], [-0.377, 2.683, 41.782]], "species": ["Ga", "Ga", "Ga", "Ga", "Ga", "Ga", "Ga", "Ga", "Ga", "Ga", "Ga", "Ga", "Ga", "Ga", "Ga", "Ni", "Ni", "Ni", "Ni", "Ni", "Ni", "Ni", "Ni", "Ni", "Ni", "Ga", "Ga", "Ga", "Ga", "Ga", "Ga", "Ga", "Ga", "Ga", "Ga", "Ga", "Ga", "Ga", "Ga", "Te", "Te", "Te", "Te", "Te", "Te", "Te", "Cd", "Cd", "Cd", "Cd", "Cd", "Cd", "Te", "Te", "Te", "Te", "Te", "Te", "Zn", "Zn", "Zn", "Zn", "Zn", "Zn", "Te", "Te", "Te", "Te", "Te", "Te", "Cd", "Cd", "Cd", "Cd", "Cd", "Cd", "Te", "Te", "Te", "Te", "Te", "Te", "Zn", "Zn", "Zn", "Zn", "Zn", "Zn", "Te", "Te", "Te", "Te", "Te", "Te", "Cd", "Cd", "Cd", "Cd", "Cd", "Cd", "Te", "Te", "Te", "Te", "Te", "Te", "Zn", "Zn", "Zn", "Zn", "Zn", "Zn", "Te", "Te", "Te", "Te", "Te", "Te", "Cd", "Cd", "Cd", "Cd", "Cd", "Cd", "Te", "Te", "Te", "Te", "Te", "Te", "Zn", "Zn", "Zn", "Zn", "Zn", "Zn", "Te", "Te", "Te", "Te", "Te", "Te", "Ni", "Ga", "Ga", "Ga", "Ga", "Ga", "Ga", "Ga", "Ga", "Ga", "Ga", "Ga", "Ga", "Ga", "Ga", "Ga", "Ni", "Ni", "Ni", "Ni", "Ni", "Ni", "Ni", "Ni", "Ni", "Ni", "Ga", "Ga", "Ga", "Ga", "Ga", "Ga", "Ga", "Ga", "Ga", "Ga", "Ga", "Ga", "Ga", "Ga", "Ga", "Ni", "Ni", "Ni", "Ni", "Ni", "Ni", "Ni", "Ni", "Ni", "Ni", "Ga", "Ga", "Ga", "Ga", "Ga", "Ga", "Ga", "Ga", "Ga", "Ga", "Ga", "Ga", "Ga", "Ga", "Ga", "Ni", "Ni", "Ni", "Ni", "Ni", "Ni", "Ni", "Ni", "Ni", "Ni"], "cartesian_positions_angstrom": [[-0.157, 2.344, -18.131], [-3.748, 4.13, -18.111], [-6.458, 12.157, -18.09], [-10.002, 13.99, -18.08], [-2.88, 10.381, -18.085], [-4.642, 6.841, -18.03], [-8.199, 8.624, -17.994], [-7.304, 14.933, -17.999], [-1.037, 5.116, -18.01], [2.544, 3.302, -17.98], [-9.045, 11.456, -17.995], [1.701, 6.099, -18.016], [-5.473, 9.673, -17.958], [-1.887, 7.881, -17.959], [-12.583, 13.246, -17.934], [-5.587, 13.858, -16.64], [0.682, 4.056, -16.584], [-2.89, 5.868, -16.585], [-6.498, 7.644, -16.571], [-1.902, 3.38, -16.569], [-8.181, 13.228, -16.541], [-1.014, 9.578, -16.499], [-11.684, 14.96, -16.467], [-9.143, 15.685, -16.397], [-4.616, 11.374, -16.344], [-9.09, 11.288, -15.407], [1.564, 5.944, -15.366], [-0.297, 2.142, -15.353], [-5.688, 9.578, -15.248], [-1.663, 7.632, -15.232], [-2.975, 10.13, -15.212], [-12.736, 13.134, -15.175], [-8.215, 8.809, -15.148], [-7.145, 15.05, -15.154], [2.564, 3.428, -15.113], [-10.042, 13.774, -15.12], [-3.702, 3.978, -15.104], [-6.558, 12.149, -15.106], [-0.976, 5.133, -15.106], [-4.592, 6.931, -14.926], [-2.287, 4.477, -12.759], [-6.902, 9.026, -12.749], [-7.038, 13.463, -12.742], [-11.336, 13.434, -12.729], [-2.476, 8.927, -12.726], [1.83, 4.332, -12.697], [-2.103, 2.162, -11.124], [-6.602, 6.718, -11.097], [-11.017, 11.184, -11.047], [-6.722, 11.26, -11.0], [-2.276, 6.684, -10.996], [-11.138, 15.621, -10.925], [0.047, 6.702, -9.385], [-4.432, 11.183, -9.363], [-8.858, 15.636, -9.32], [-0.01, 2.217, -9.26], [-4.48, 6.708, -9.265], [-8.909, 11.178, -9.234], [-4.467, 13.371, -7.824], [-8.933, 13.433, -7.812], [0.002, 8.904, -7.839], [-4.467, 8.972, -7.833], [-0.002, -0.025, -7.816], [-0.001, 4.498, -7.841], [-6.702, 13.403, -6.376], [-11.169, 13.403, -6.376], [-2.234, 8.936, -6.376], [-6.702, 8.936, -6.376], [2.234, 4.468, -6.376], [-2.234, 4.468, -6.376], [-6.702, 11.169, -4.653], [-11.169, 11.169, -4.653], [-2.234, 6.702, -4.653], [-6.702, 6.702, -4.653], [-11.169, 15.637, -4.653], [2.234, 6.702, -4.653], [-4.468, 11.169, -2.929], [-8.936, 11.169, -2.929], [0.0, 6.702, -2.929], [-4.468, 6.702, -2.929], [-8.936, 15.637, -2.929], [0.0, 2.234, -2.929], [-4.468, 13.403, -1.464], [-8.936, 13.403, -1.464], [0.0, 8.936, -1.464], [-4.468, 8.936, -1.464], [0.0, 0.0, -1.464], [0.0, 4.468, -1.464], [-6.702, 13.403, 0.0], [-11.169, 13.403, 0.0], [-2.234, 8.936, 0.0], [-6.702, 8.936, 0.0], [2.234, 4.468, 0.0], [-2.234, 4.468, 0.0], [-6.702, 11.169, 1.724], [-11.169, 11.169, 1.724], [-2.234, 6.702, 1.724], [-6.702, 6.702, 1.724], [-11.169, 15.637, 1.724], [2.234, 6.702, 1.724], [-4.468, 11.169, 3.447], [-8.936, 11.169, 3.447], [0.0, 6.702, 3.447], [-4.468, 6.702, 3.447], [-8.936, 15.637, 3.447], [0.0, 2.234, 3.447], [-4.468, 13.403, 4.912], [-8.936, 13.403, 4.912], [0.0, 8.936, 4.912], [-4.468, 8.936, 4.912], [0.0, 0.0, 4.912], [0.0, 4.468, 4.912], [-6.702, 13.403, 6.376], [-11.169, 13.403, 6.376], [-2.234, 8.936, 6.376], [-6.702, 8.936, 6.376], [2.234, 4.468, 6.376], [-2.234, 4.468, 6.376], [-6.616, 11.167, 8.099], [-11.151, 11.172, 8.085], [-2.185, 6.704, 8.102], [-6.711, 6.709, 8.1], [-11.201, 15.627, 8.087], [2.175, 6.706, 8.08], [-8.943, 15.534, 9.779], [-0.056, 2.215, 9.786], [-8.89, 11.177, 9.781], [-4.448, 6.745, 9.803], [0.009, 6.676, 9.898], [-4.427, 11.146, 9.915], [4.385, 4.409, 11.134], [-4.408, 4.518, 11.25], [-8.865, 8.982, 11.275], [-0.019, 4.371, 11.335], [-8.885, 13.349, 11.326], [-4.414, 8.865, 11.413], [-11.275, 13.178, 12.544], [-2.24, 4.787, 12.743], [2.26, 4.196, 12.738], [-6.699, 9.29, 12.756], [-2.084, 9.099, 12.809], [-6.587, 13.477, 12.848], [-11.187, 15.26, 13.937], [2.282, 6.108, 15.147], [-1.376, 7.95, 15.181], [-6.77, 14.986, 15.195], [-7.644, 8.659, 15.2], [-3.203, 4.351, 15.258], [-11.978, 13.469, 15.285], [-5.726, 12.354, 15.314], [-4.87, 9.877, 15.318], [-2.283, 10.596, 15.325], [0.381, 2.592, 15.375], [-9.402, 14.241, 15.383], [-4.165, 6.776, 15.404], [-0.575, 4.967, 15.408], [3.026, 3.341, 15.441], [-8.383, 11.79, 15.456], [0.397, 6.93, 16.42], [-3.194, 8.697, 16.579], [-9.347, 9.811, 16.594], [-0.503, 0.678, 16.626], [-6.765, 10.533, 16.614], [-10.338, 12.309, 16.64], [-8.378, 16.099, 16.651], [-5.805, 8.016, 16.668], [-2.198, 6.189, 16.701], [1.382, 4.458, 16.818], [-3.192, 4.206, 18.012], [0.405, 2.446, 18.051], [-9.446, 14.069, 18.058], [-5.903, 12.268, 18.052], [-2.328, 10.448, 18.057], [-6.713, 15.025, 18.101], [-7.633, 8.796, 18.088], [-1.322, 7.96, 18.146], [-4.05, 7.014, 18.132], [2.267, 6.211, 18.165], [3.141, 3.444, 18.174], [-0.446, 5.271, 18.155], [-4.926, 9.746, 18.189], [-12.041, 13.336, 18.222], [-8.502, 11.519, 18.23], [-9.464, 9.545, 19.444], [-5.909, 7.77, 19.434], [-8.548, 15.817, 19.467], [1.264, 4.22, 19.481], [-2.32, 5.988, 19.441], [-7.59, 13.313, 19.601], [-4.021, 11.523, 19.591], [-11.151, 15.099, 19.616], [-1.338, 3.481, 19.587], [-4.913, 5.246, 19.573], [-8.584, 11.308, 20.87], [-5.015, 9.534, 20.851], [-12.149, 13.1, 20.891], [2.14, 5.966, 20.868], [-1.439, 7.742, 20.853], [-9.432, 14.08, 20.953], [-5.864, 12.287, 20.944], [0.397, 2.478, 20.934], [-3.179, 4.249, 20.927], [-2.292, 10.514, 20.934], [-6.701, 15.064, 21.019], [-7.606, 8.813, 21.017], [3.124, 3.469, 21.039], [-0.459, 5.246, 21.018], [-4.033, 7.032, 20.999], [-7.699, 13.07, 22.294], [-4.137, 11.292, 22.31], [-11.281, 14.876, 22.294], [-1.44, 3.238, 22.29], [-5.026, 5.045, 22.262], [-10.289, 12.335, 22.442], [-6.73, 10.563, 22.452], [-0.458, 0.766, 22.467], [0.427, 6.999, 22.439], [-3.152, 8.795, 22.437]]}, "structure_relaxed_in_r2scan": {"lattice_angstrom": [[4.468, 4.468, 0.0], [-13.403, 13.403, 0.0], [-0.378, 2.7, 41.789]], "species": ["Ga", "Ga", "Ga", "Ga", "Ga", "Ga", "Ga", "Ga", "Ga", "Ga", "Ga", "Ga", "Ga", "Ga", "Ga", "Ni", "Ni", "Ni", "Ni", "Ni", "Ni", "Ni", "Ni", "Ni", "Ni", "Ga", "Ga", "Ga", "Ga", "Ga", "Ga", "Ga", "Ga", "Ga", "Ga", "Ga", "Ga", "Ga", "Ga", "Te", "Te", "Te", "Te", "Te", "Te", "Te", "Cd", "Cd", "Cd", "Cd", "Cd", "Cd", "Te", "Te", "Te", "Te", "Te", "Te", "Zn", "Zn", "Zn", "Zn", "Zn", "Zn", "Te", "Te", "Te", "Te", "Te", "Te", "Cd", "Cd", "Cd", "Cd", "Cd", "Cd", "Te", "Te", "Te", "Te", "Te", "Te", "Zn", "Zn", "Zn", "Zn", "Zn", "Zn", "Te", "Te", "Te", "Te", "Te", "Te", "Cd", "Cd", "Cd", "Cd", "Cd", "Cd", "Te", "Te", "Te", "Te", "Te", "Te", "Zn", "Zn", "Zn", "Zn", "Zn", "Zn", "Te", "Te", "Te", "Te", "Te", "Te", "Cd", "Cd", "Cd", "Cd", "Cd", "Cd", "Te", "Te", "Te", "Te", "Te", "Te", "Zn", "Zn", "Zn", "Zn", "Zn", "Zn", "Te", "Te", "Te", "Te", "Te", "Te", "Ni", "Ga", "Ga", "Ga", "Ga", "Ga", "Ga", "Ga", "Ga", "Ga", "Ga", "Ga", "Ga", "Ga", "Ga", "Ga", "Ni", "Ni", "Ni", "Ni", "Ni", "Ni", "Ni", "Ni", "Ni", "Ni", "Ga", "Ga", "Ga", "Ga", "Ga", "Ga", "Ga", "Ga", "Ga", "Ga", "Ga", "Ga", "Ga", "Ga", "Ga", "Ni", "Ni", "Ni", "Ni", "Ni", "Ni", "Ni", "Ni", "Ni", "Ni", "Ga", "Ga", "Ga", "Ga", "Ga", "Ga", "Ga", "Ga", "Ga", "Ga", "Ga", "Ga", "Ga", "Ga", "Ga", "Ni", "Ni", "Ni", "Ni", "Ni", "Ni", "Ni", "Ni", "Ni", "Ni"], "cartesian_positions_angstrom": [[-0.163, 2.338, -18.131], [-3.754, 4.138, -18.134], [-6.47, 12.15, -18.094], [-10.006, 13.979, -18.092], [-2.873, 10.378, -18.096], [-4.639, 6.846, -18.018], [-8.21, 8.61, -18.007], [-7.306, 14.923, -18.001], [-1.034, 5.11, -18.025], [2.534, 3.291, -17.976], [-9.054, 11.446, -17.988], [1.714, 6.1, -18.041], [-5.472, 9.67, -17.963], [-1.872, 7.881, -17.977], [-12.576, 13.243, -17.938], [-5.585, 13.85, -16.646], [0.686, 4.059, -16.585], [-2.878, 5.877, -16.577], [-6.501, 7.633, -16.571], [-1.91, 3.388, -16.59], [-8.197, 13.221, -16.538], [-0.998, 9.588, -16.482], [-11.708, 14.966, -16.465], [-9.138, 15.687, -16.431], [-4.627, 11.374, -16.362], [-9.088, 11.286, -15.394], [1.571, 5.953, -15.404], [-0.32, 2.116, -15.353], [-5.736, 9.608, -15.269], [-1.654, 7.623, -15.264], [-2.998, 10.125, -15.21], [-12.731, 13.122, -15.205], [-8.211, 8.792, -15.17], [-7.131, 15.061, -15.185], [2.577, 3.459, -15.117], [-10.063, 13.793, -15.138], [-3.703, 3.981, -15.134], [-6.564, 12.179, -15.1], [-0.955, 5.134, -15.118], [-4.577, 7.0, -14.954], [-2.329, 4.493, -12.801], [-6.932, 9.009, -12.74], [-7.077, 13.456, -12.707], [-11.318, 13.432, -12.735], [-2.465, 8.961, -12.699], [1.796, 4.288, -12.66], [-2.077, 2.144, -11.172], [-6.597, 6.741, -11.065], [-10.978, 11.187, -11.064], [-6.725, 11.241, -10.99], [-2.279, 6.684, -10.989], [-11.125, 15.585, -10.895], [0.064, 6.702, -9.399], [-4.435, 11.179, -9.346], [-8.83, 15.634, -9.316], [-0.016, 2.219, -9.258], [-4.47, 6.705, -9.245], [-8.903, 11.175, -9.215], [-4.471, 13.367, -7.829], [-8.934, 13.441, -7.82], [-0.0, 8.889, -7.849], [-4.47, 8.974, -7.837], [-0.006, -0.029, -7.83], [-0.004, 4.504, -7.858], [-6.702, 13.403, -6.376], [-11.169, 13.403, -6.376], [-2.234, 8.936, -6.376], [-6.702, 8.936, -6.376], [2.234, 4.468, -6.376], [-2.234, 4.468, -6.376], [-6.702, 11.169, -4.653], [-11.169, 11.169, -4.653], [-2.234, 6.702, -4.653], [-6.702, 6.702, -4.653], [-11.169, 15.637, -4.653], [2.234, 6.702, -4.653], [-4.468, 11.169, -2.929], [-8.936, 11.169, -2.929], [0.0, 6.702, -2.929], [-4.468, 6.702, -2.929], [-8.936, 15.637, -2.929], [0.0, 2.234, -2.929], [-4.468, 13.403, -1.464], [-8.936, 13.403, -1.464], [0.0, 8.936, -1.464], [-4.468, 8.936, -1.464], [0.0, 0.0, -1.464], [0.0, 4.468, -1.464], [-6.702, 13.403, 0.0], [-11.169, 13.403, 0.0], [-2.234, 8.936, 0.0], [-6.702, 8.936, 0.0], [2.234, 4.468, 0.0], [-2.234, 4.468, 0.0], [-6.702, 11.169, 1.724], [-11.169, 11.169, 1.724], [-2.234, 6.702, 1.724], [-6.702, 6.702, 1.724], [-11.169, 15.637, 1.724], [2.234, 6.702, 1.724], [-4.468, 11.169, 3.447], [-8.936, 11.169, 3.447], [0.0, 6.702, 3.447], [-4.468, 6.702, 3.447], [-8.936, 15.637, 3.447], [0.0, 2.234, 3.447], [-4.468, 13.403, 4.912], [-8.936, 13.403, 4.912], [0.0, 8.936, 4.912], [-4.468, 8.936, 4.912], [0.0, 0.0, 4.912], [0.0, 4.468, 4.912], [-6.702, 13.403, 6.376], [-11.169, 13.403, 6.376], [-2.234, 8.936, 6.376], [-6.702, 8.936, 6.376], [2.234, 4.468, 6.376], [-2.234, 4.468, 6.376], [-6.618, 11.166, 8.111], [-11.158, 11.175, 8.093], [-2.188, 6.706, 8.112], [-6.73, 6.71, 8.111], [-11.201, 15.627, 8.09], [2.169, 6.707, 8.083], [-8.949, 15.538, 9.774], [-0.054, 2.222, 9.773], [-8.897, 11.189, 9.779], [-4.458, 6.752, 9.789], [0.014, 6.669, 9.884], [-4.438, 11.135, 9.924], [4.382, 4.42, 11.129], [-4.417, 4.514, 11.226], [-8.89, 8.986, 11.264], [-0.031, 4.361, 11.34], [-8.887, 13.362, 11.332], [-4.416, 8.843, 11.431], [-11.283, 13.186, 12.541], [-2.244, 4.845, 12.701], [2.256, 4.244, 12.751], [-6.721, 9.315, 12.744], [-2.071, 9.11, 12.81], [-6.598, 13.49, 12.861], [-11.189, 15.28, 13.915], [2.303, 6.089, 15.165], [-1.36, 7.947, 15.18], [-6.778, 14.97, 15.219], [-7.636, 8.678, 15.189], [-3.167, 4.347, 15.235], [-11.956, 13.464, 15.265], [-5.698, 12.337, 15.315], [-4.856, 9.874, 15.354], [-2.302, 10.597, 15.336], [0.39, 2.591, 15.406], [-9.402, 14.239, 15.414], [-4.186, 6.718, 15.422], [-0.56, 4.971, 15.392], [3.018, 3.324, 15.454], [-8.371, 11.792, 15.46], [0.42, 6.928, 16.41], [-3.185, 8.68, 16.564], [-9.361, 9.789, 16.607], [-0.487, 0.672, 16.63], [-6.766, 10.528, 16.625], [-10.334, 12.306, 16.635], [-8.382, 16.096, 16.653], [-5.814, 7.992, 16.674], [-2.189, 6.186, 16.712], [1.384, 4.451, 16.83], [-3.194, 4.2, 17.992], [0.4, 2.448, 18.052], [-9.446, 14.067, 18.061], [-5.917, 12.267, 18.056], [-2.333, 10.442, 18.054], [-6.701, 15.035, 18.106], [-7.628, 8.795, 18.083], [-1.312, 7.966, 18.144], [-4.042, 7.027, 18.134], [2.273, 6.21, 18.181], [3.144, 3.455, 18.18], [-0.436, 5.285, 18.15], [-4.926, 9.743, 18.204], [-12.034, 13.339, 18.223], [-8.492, 11.52, 18.233], [-9.455, 9.545, 19.439], [-5.907, 7.77, 19.442], [-8.538, 15.83, 19.466], [1.261, 4.227, 19.488], [-2.316, 5.989, 19.444], [-7.59, 13.32, 19.597], [-4.022, 11.526, 19.595], [-11.151, 15.108, 19.608], [-1.338, 3.49, 19.578], [-4.914, 5.252, 19.558], [-8.587, 11.32, 20.864], [-5.021, 9.544, 20.855], [-12.153, 13.118, 20.887], [2.141, 5.976, 20.87], [-1.441, 7.754, 20.846], [-9.434, 14.089, 20.949], [-5.862, 12.301, 20.948], [0.394, 2.485, 20.933], [-3.184, 4.247, 20.914], [-2.293, 10.518, 20.932], [-6.702, 15.061, 21.028], [-7.606, 8.814, 21.022], [3.125, 3.465, 21.048], [-0.459, 5.245, 21.028], [-4.027, 7.028, 21.001], [-7.708, 13.074, 22.298], [-4.141, 11.297, 22.332], [-11.285, 14.887, 22.294], [-1.44, 3.244, 22.294], [-5.021, 5.052, 22.257], [-10.298, 12.346, 22.44], [-6.734, 10.571, 22.45], [-0.466, 0.773, 22.474], [0.428, 7.007, 22.444], [-3.16, 8.806, 22.436]]}}, {"contact_face": "(01-11)", "contact_strains_percent": [0.4, -0.6], "area_angstrom2": 119.8, "formula": "Cd24Ga76Ni50Te54Zn25", "electron_barrier_eV": 0.68, "hole_barrier_eV": 0.79, "interface_energy_J_per_m2": 1.18, "rough_electron_barriers_at_the_semiconductors_upper_and_lower_faces_from_the_field_in_its_middle_eV": [0.8, 0.57], "k_mesh": [4, 2, 1], "largest_force_eV_per_angstrom": 0.038, "relaxation_settled": true, "thickest_mixed_layer_angstrom": 0.0, "contact_atoms": 126, "contact_atoms_over_3.6_angstrom_from_the_semiconductors": 97, "structure_from_the_learned_potential": {"lattice_angstrom": [[4.468, 4.468, 0.0], [-13.403, 13.403, 0.0], [3.896, -0.859, 42.608]], "species": ["Ni", "Ni", "Ni", "Ni", "Ni", "Ga", "Ga", "Ga", "Ga", "Ga", "Ga", "Ga", "Ga", "Ga", "Ga", "Ni", "Ni", "Ni", "Ni", "Ni", "Ga", "Ga", "Ga", "Ga", "Ni", "Ga", "Ni", "Ni", "Ni", "Ga", "Ga", "Ga", "Ni", "Ga", "Ga", "Zn", "Te", "Te", "Te", "Te", "Te", "Te", "Cd", "Cd", "Cd", "Cd", "Cd", "Cd", "Te", "Te", "Te", "Te", "Te", "Te", "Zn", "Zn", "Zn", "Zn", "Zn", "Zn", "Te", "Te", "Te", "Te", "Te", "Te", "Cd", "Cd", "Cd", "Cd", "Cd", "Cd", "Te", "Te", "Te", "Te", "Te", "Te", "Zn", "Zn", "Zn", "Zn", "Zn", "Zn", "Te", "Te", "Te", "Te", "Te", "Te", "Cd", "Cd", "Cd", "Cd", "Cd", "Cd", "Te", "Te", "Te", "Te", "Te", "Te", "Zn", "Zn", "Zn", "Zn", "Zn", "Zn", "Te", "Te", "Te", "Te", "Te", "Te", "Cd", "Cd", "Cd", "Cd", "Cd", "Cd", "Te", "Te", "Te", "Te", "Te", "Te", "Zn", "Zn", "Zn", "Zn", "Zn", "Zn", "Te", "Te", "Te", "Te", "Te", "Te", "Ga", "Ga", "Ga", "Ga", "Ga", "Ni", "Ga", "Ni", "Ni", "Ni", "Ni", "Ga", "Ga", "Ga", "Ga", "Ga", "Ni", "Ni", "Ni", "Ni", "Ni", "Ga", "Ga", "Ga", "Ga", "Ga", "Ga", "Ga", "Ga", "Ga", "Ga", "Ni", "Ni", "Ni", "Ni", "Ni", "Ga", "Ga", "Ga", "Ga", "Ga", "Ni", "Ni", "Ni", "Ni", "Ni", "Ga", "Ga", "Ga", "Ga", "Ga", "Ga", "Ga", "Ga", "Ga", "Ga", "Ni", "Ni", "Ni", "Ni", "Ni", "Ga", "Ga", "Ga", "Ga", "Ga", "Ni", "Ni", "Ni", "Ni", "Ni", "Ga", "Ga", "Ga", "Ga", "Ga", "Ga", "Ga", "Ga", "Ga", "Ga", "Ni", "Ni", "Ni", "Ni", "Ni", "Ga", "Ga", "Ga", "Ga", "Ga"], "cartesian_positions_angstrom": [[-7.926, 12.169, -17.948], [-4.292, 5.052, -17.949], [-9.686, 15.748, -17.856], [-6.078, 8.635, -17.901], [1.945, 5.925, -17.844], [-5.66, 11.062, -17.669], [-2.059, 3.956, -17.546], [-7.404, 14.626, -17.536], [-3.828, 7.546, -17.568], [-0.254, 0.342, -17.458], [-1.592, 8.707, -16.562], [-3.406, 12.259, -16.554], [0.207, 4.972, -16.475], [-9.596, 11.17, -16.437], [-11.425, 14.833, -16.35], [-9.186, 13.732, -16.175], [-7.349, 10.178, -16.176], [-5.602, 6.692, -16.171], [0.655, 7.55, -16.092], [2.475, 3.91, -16.035], [-3.639, 5.498, -15.63], [-8.867, 16.041, -15.536], [-1.802, 1.853, -15.545], [-7.242, 12.452, -15.576], [-5.197, 11.279, -15.324], [-5.499, 8.883, -15.201], [-3.321, 7.818, -15.131], [-6.903, 14.739, -15.086], [-1.64, 4.204, -15.044], [-1.265, 6.569, -15.046], [-3.084, 10.215, -15.035], [-10.926, 12.717, -14.849], [0.14, 0.524, -14.793], [0.504, 2.991, -14.762], [-9.133, 9.118, -14.662], [0.497, 8.123, -13.751], [2.408, 4.364, -13.187], [-6.949, 8.964, -12.816], [-2.051, 8.685, -12.794], [-6.786, 13.787, -12.712], [-11.78, 13.59, -12.541], [-1.787, 4.278, -12.458], [-6.702, 11.31, -11.266], [-2.31, 11.152, -11.143], [2.392, 2.419, -11.045], [2.279, 6.349, -11.018], [-2.274, 6.58, -10.886], [-11.166, 11.387, -10.858], [-4.532, 11.169, -9.388], [-4.568, 6.684, -9.324], [-8.842, 11.22, -9.331], [0.065, 2.219, -9.314], [0.05, 6.663, -9.289], [-8.943, 15.66, -9.198], [-4.465, 13.41, -7.875], [-8.936, 13.384, -7.801], [0.008, 8.925, -7.83], [-4.48, 8.953, -7.859], [0.01, 0.044, -7.795], [-0.006, 4.432, -7.823], [-6.702, 13.403, -6.376], [-11.169, 13.403, -6.376], [-2.234, 8.936, -6.376], [-6.702, 8.936, -6.376], [2.234, 4.468, -6.376], [-2.234, 4.468, -6.376], [-6.702, 11.169, -4.653], [-11.169, 11.169, -4.653], [-2.234, 6.702, -4.653], [-6.702, 6.702, -4.653], [-11.169, 15.637, -4.653], [2.234, 6.702, -4.653], [-4.468, 11.169, -2.929], [-8.936, 11.169, -2.929], [0.0, 6.702, -2.929], [-4.468, 6.702, -2.929], [-8.936, 15.637, -2.929], [0.0, 2.234, -2.929], [-4.468, 13.403, -1.464], [-8.936, 13.403, -1.464], [0.0, 8.936, -1.464], [-4.468, 8.936, -1.464], [0.0, 0.0, -1.464], [0.0, 4.468, -1.464], [-6.702, 13.403, 0.0], [-11.169, 13.403, 0.0], [-2.234, 8.936, 0.0], [-6.702, 8.936, 0.0], [2.234, 4.468, 0.0], [-2.234, 4.468, 0.0], [-6.702, 11.169, 1.724], [-11.169, 11.169, 1.724], [-2.234, 6.702, 1.724], [-6.702, 6.702, 1.724], [-11.169, 15.637, 1.724], [2.234, 6.702, 1.724], [-4.468, 11.169, 3.447], [-8.936, 11.169, 3.447], [0.0, 6.702, 3.447], [-4.468, 6.702, 3.447], [-8.936, 15.637, 3.447], [0.0, 2.234, 3.447], [-4.468, 13.403, 4.912], [-8.936, 13.403, 4.912], [0.0, 8.936, 4.912], [-4.468, 8.936, 4.912], [0.0, 0.0, 4.912], [0.0, 4.468, 4.912], [-6.702, 13.403, 6.376], [-11.169, 13.403, 6.376], [-2.234, 8.936, 6.376], [-6.702, 8.936, 6.376], [2.234, 4.468, 6.376], [-2.234, 4.468, 6.376], [-6.707, 11.174, 8.094], [-11.198, 11.167, 8.085], [-2.171, 6.706, 8.099], [-6.75, 6.709, 8.109], [-11.136, 15.642, 8.089], [2.248, 6.689, 8.082], [-8.96, 11.132, 9.794], [-8.936, 15.646, 9.832], [-4.451, 6.709, 9.787], [0.008, 2.204, 9.806], [0.053, 6.584, 9.871], [-4.509, 11.282, 9.884], [-4.34, 4.413, 11.18], [-4.564, 8.974, 11.196], [-9.006, 13.346, 11.24], [-13.279, 13.441, 11.318], [0.027, 4.335, 11.377], [-4.618, 13.504, 11.462], [-2.174, 9.165, 12.516], [2.364, 4.001, 12.724], [-6.751, 9.207, 12.768], [-11.12, 13.212, 12.826], [-6.924, 13.766, 12.812], [-2.218, 4.403, 12.841], [-2.869, 7.017, 13.833], [-10.309, 14.868, 14.795], [-6.739, 7.58, 14.902], [1.307, 5.146, 14.932], [-0.54, 8.679, 14.986], [-2.791, 3.095, 15.092], [-8.469, 11.323, 15.144], [3.436, 3.869, 15.155], [-8.036, 13.713, 15.16], [-6.395, 10.12, 15.183], [-4.577, 6.576, 15.371], [-5.999, 12.49, 15.439], [-7.858, 16.101, 15.436], [-0.773, 1.795, 15.604], [-4.378, 8.918, 15.66], [-2.604, 5.284, 15.867], [-4.158, 11.221, 16.216], [-2.362, 7.634, 16.244], [-12.212, 13.928, 16.218], [-5.908, 14.833, 16.237], [-0.522, 4.111, 16.256], [1.662, 2.966, 16.505], [-0.093, 6.593, 16.527], [-9.947, 12.902, 16.542], [-8.137, 9.163, 16.561], [-1.908, 10.129, 16.629], [3.904, 4.085, 17.582], [-5.951, 10.383, 17.615], [-7.692, 13.941, 17.611], [-2.292, 3.184, 17.645], [-4.107, 6.824, 17.775], [-11.69, 11.939, 17.948], [-5.452, 12.844, 17.989], [-3.651, 9.261, 18.017], [-0.059, 2.113, 18.009], [-1.803, 5.702, 18.058], [-11.477, 14.274, 18.513], [0.191, 4.451, 18.526], [-1.624, 8.044, 18.543], [-3.458, 11.603, 18.533], [-9.683, 10.725, 18.513], [-9.455, 13.068, 19.065], [2.184, 3.21, 19.057], [0.404, 6.806, 19.041], [-5.895, 5.918, 19.091], [-7.684, 9.489, 19.071], [-8.969, 15.528, 19.372], [2.68, 5.669, 19.386], [-3.588, 4.799, 19.4], [-5.437, 8.423, 19.396], [-7.206, 11.965, 19.384], [-11.241, 12.165, 20.466], [0.41, 2.333, 20.479], [-1.363, 5.927, 20.496], [-3.194, 9.492, 20.486], [-5.003, 13.076, 20.476], [-10.735, 14.64, 20.817], [0.906, 4.822, 20.805], [-0.895, 8.398, 20.817], [-7.185, 7.504, 20.811], [-8.973, 11.077, 20.818], [2.898, 3.579, 21.359], [1.128, 7.168, 21.325], [-5.159, 6.279, 21.344], [-6.971, 9.848, 21.361], [-8.745, 13.417, 21.379], [-8.508, 15.755, 21.919], [-1.338, 1.459, 21.895], [-3.139, 5.052, 21.875], [-4.953, 8.62, 21.877], [-6.75, 12.189, 21.904], [-12.476, 13.764, 22.249], [-0.849, 3.94, 22.203], [-2.658, 7.529, 22.218], [-4.481, 11.096, 22.208], [-6.256, 14.668, 22.255], [-10.279, 14.874, 23.349], [1.359, 5.071, 23.306], [-0.424, 8.62, 23.291], [-6.73, 7.745, 23.292], [-8.512, 11.296, 23.343], [3.621, 3.943, 23.652], [-2.626, 3.071, 23.6], [-4.441, 6.635, 23.615], [-6.244, 10.199, 23.652], [-8.032, 13.776, 23.706], [-0.629, 1.827, 24.2], [-2.398, 5.434, 24.14], [-4.207, 8.979, 24.138], [-6.03, 12.544, 24.189], [-7.776, 16.117, 24.242]]}, "structure_relaxed_in_r2scan": {"lattice_angstrom": [[4.468, 4.468, 0.0], [-13.403, 13.403, 0.0], [3.881, -0.854, 42.608]], "species": ["Ni", "Ni", "Ni", "Ni", "Ni", "Ga", "Ga", "Ga", "Ga", "Ga", "Ga", "Ga", "Ga", "Ga", "Ga", "Ni", "Ni", "Ni", "Ni", "Ni", "Ga", "Ga", "Ga", "Ga", "Ni", "Ga", "Ni", "Ni", "Ni", "Ga", "Ga", "Ga", "Ni", "Ga", "Ga", "Zn", "Te", "Te", "Te", "Te", "Te", "Te", "Cd", "Cd", "Cd", "Cd", "Cd", "Cd", "Te", "Te", "Te", "Te", "Te", "Te", "Zn", "Zn", "Zn", "Zn", "Zn", "Zn", "Te", "Te", "Te", "Te", "Te", "Te", "Cd", "Cd", "Cd", "Cd", "Cd", "Cd", "Te", "Te", "Te", "Te", "Te", "Te", "Zn", "Zn", "Zn", "Zn", "Zn", "Zn", "Te", "Te", "Te", "Te", "Te", "Te", "Cd", "Cd", "Cd", "Cd", "Cd", "Cd", "Te", "Te", "Te", "Te", "Te", "Te", "Zn", "Zn", "Zn", "Zn", "Zn", "Zn", "Te", "Te", "Te", "Te", "Te", "Te", "Cd", "Cd", "Cd", "Cd", "Cd", "Cd", "Te", "Te", "Te", "Te", "Te", "Te", "Zn", "Zn", "Zn", "Zn", "Zn", "Zn", "Te", "Te", "Te", "Te", "Te", "Te", "Ga", "Ga", "Ga", "Ga", "Ga", "Ni", "Ga", "Ni", "Ni", "Ni", "Ni", "Ga", "Ga", "Ga", "Ga", "Ga", "Ni", "Ni", "Ni", "Ni", "Ni", "Ga", "Ga", "Ga", "Ga", "Ga", "Ga", "Ga", "Ga", "Ga", "Ga", "Ni", "Ni", "Ni", "Ni", "Ni", "Ga", "Ga", "Ga", "Ga", "Ga", "Ni", "Ni", "Ni", "Ni", "Ni", "Ga", "Ga", "Ga", "Ga", "Ga", "Ga", "Ga", "Ga", "Ga", "Ga", "Ni", "Ni", "Ni", "Ni", "Ni", "Ga", "Ga", "Ga", "Ga", "Ga", "Ni", "Ni", "Ni", "Ni", "Ni", "Ga", "Ga", "Ga", "Ga", "Ga", "Ga", "Ga", "Ga", "Ga", "Ga", "Ni", "Ni", "Ni", "Ni", "Ni", "Ga", "Ga", "Ga", "Ga", "Ga"], "cartesian_positions_angstrom": [[-7.928, 12.166, -17.954], [-4.291, 5.036, -17.939], [-9.667, 15.755, -17.863], [-6.084, 8.625, -17.898], [1.951, 5.92, -17.82], [-5.645, 11.056, -17.639], [-2.061, 3.961, -17.533], [-7.4, 14.623, -17.536], [-3.827, 7.545, -17.561], [-0.247, 0.34, -17.453], [-1.607, 8.693, -16.576], [-3.401, 12.256, -16.528], [0.2, 4.972, -16.47], [-9.591, 11.198, -16.439], [-11.438, 14.84, -16.37], [-9.204, 13.732, -16.208], [-7.346, 10.188, -16.189], [-5.622, 6.677, -16.204], [0.655, 7.542, -16.085], [2.468, 3.898, -16.057], [-3.669, 5.498, -15.61], [-8.9, 16.035, -15.501], [-1.822, 1.849, -15.514], [-7.242, 12.471, -15.576], [-5.191, 11.292, -15.266], [-5.491, 8.879, -15.242], [-3.32, 7.8, -15.13], [-6.91, 14.767, -15.106], [-1.653, 4.21, -15.039], [-1.271, 6.574, -15.064], [-3.071, 10.18, -15.054], [-10.948, 12.722, -14.879], [0.104, 0.534, -14.74], [0.492, 2.989, -14.795], [-9.151, 9.165, -14.727], [0.532, 8.151, -13.736], [2.347, 4.402, -13.19], [-6.971, 8.948, -12.84], [-2.027, 8.678, -12.8], [-6.798, 13.706, -12.74], [-11.726, 13.592, -12.56], [-1.75, 4.328, -12.44], [-6.705, 11.254, -11.241], [-2.286, 11.16, -11.146], [2.422, 2.427, -11.068], [2.279, 6.394, -11.021], [-2.293, 6.604, -10.871], [-11.175, 11.35, -10.909], [-4.518, 11.163, -9.388], [-4.569, 6.683, -9.3], [-8.863, 11.217, -9.336], [0.081, 2.222, -9.325], [0.049, 6.662, -9.288], [-8.93, 15.661, -9.199], [-4.467, 13.408, -7.885], [-8.938, 13.382, -7.811], [0.009, 8.915, -7.832], [-4.48, 8.959, -7.857], [0.012, 0.05, -7.806], [-0.01, 4.429, -7.832], [-6.702, 13.403, -6.376], [-11.169, 13.403, -6.376], [-2.234, 8.936, -6.376], [-6.702, 8.936, -6.376], [2.234, 4.468, -6.376], [-2.234, 4.468, -6.376], [-6.702, 11.169, -4.653], [-11.169, 11.169, -4.653], [-2.234, 6.702, -4.653], [-6.702, 6.702, -4.653], [-11.169, 15.637, -4.653], [2.234, 6.702, -4.653], [-4.468, 11.169, -2.929], [-8.936, 11.169, -2.929], [0.0, 6.702, -2.929], [-4.468, 6.702, -2.929], [-8.936, 15.637, -2.929], [0.0, 2.234, -2.929], [-4.468, 13.403, -1.464], [-8.936, 13.403, -1.464], [0.0, 8.936, -1.464], [-4.468, 8.936, -1.464], [0.0, 0.0, -1.464], [0.0, 4.468, -1.464], [-6.702, 13.403, 0.0], [-11.169, 13.403, 0.0], [-2.234, 8.936, 0.0], [-6.702, 8.936, 0.0], [2.234, 4.468, 0.0], [-2.234, 4.468, 0.0], [-6.702, 11.169, 1.724], [-11.169, 11.169, 1.724], [-2.234, 6.702, 1.724], [-6.702, 6.702, 1.724], [-11.169, 15.637, 1.724], [2.234, 6.702, 1.724], [-4.468, 11.169, 3.447], [-8.936, 11.169, 3.447], [0.0, 6.702, 3.447], [-4.468, 6.702, 3.447], [-8.936, 15.637, 3.447], [0.0, 2.234, 3.447], [-4.468, 13.403, 4.912], [-8.936, 13.403, 4.912], [0.0, 8.936, 4.912], [-4.468, 8.936, 4.912], [0.0, 0.0, 4.912], [0.0, 4.468, 4.912], [-6.702, 13.403, 6.376], [-11.169, 13.403, 6.376], [-2.234, 8.936, 6.376], [-6.702, 8.936, 6.376], [2.234, 4.468, 6.376], [-2.234, 4.468, 6.376], [-6.706, 11.173, 8.102], [-11.199, 11.168, 8.096], [-2.173, 6.706, 8.107], [-6.746, 6.706, 8.115], [-11.122, 15.64, 8.107], [2.252, 6.688, 8.094], [-8.953, 11.126, 9.792], [-8.92, 15.639, 9.844], [-4.45, 6.712, 9.778], [0.017, 2.205, 9.808], [0.054, 6.578, 9.862], [-4.504, 11.273, 9.873], [-4.336, 4.409, 11.164], [-4.566, 8.971, 11.195], [-8.984, 13.329, 11.256], [-13.276, 13.452, 11.337], [0.034, 4.337, 11.389], [-4.597, 13.488, 11.459], [-2.158, 9.13, 12.502], [2.367, 3.956, 12.724], [-6.74, 9.189, 12.773], [-11.102, 13.215, 12.82], [-6.88, 13.759, 12.828], [-2.22, 4.423, 12.841], [-2.877, 7.02, 13.833], [-10.306, 14.857, 14.818], [-6.73, 7.618, 14.923], [1.335, 5.115, 14.956], [-0.521, 8.689, 14.995], [-2.781, 3.074, 15.091], [-8.456, 11.353, 15.146], [3.441, 3.855, 15.163], [-8.017, 13.754, 15.179], [-6.387, 10.145, 15.199], [-4.565, 6.588, 15.385], [-5.989, 12.506, 15.435], [-7.806, 16.164, 15.34], [-0.739, 1.791, 15.561], [-4.374, 8.936, 15.635], [-2.617, 5.273, 15.861], [-4.144, 11.24, 16.236], [-2.357, 7.646, 16.248], [-12.214, 13.945, 16.256], [-5.909, 14.854, 16.267], [-0.53, 4.115, 16.272], [1.673, 2.969, 16.528], [-0.098, 6.584, 16.5], [-9.933, 12.908, 16.553], [-8.13, 9.19, 16.56], [-1.906, 10.132, 16.61], [3.889, 4.095, 17.585], [-5.944, 10.378, 17.614], [-7.697, 13.949, 17.618], [-2.3, 3.178, 17.63], [-4.105, 6.826, 17.769], [-11.701, 11.952, 17.93], [-5.454, 12.847, 17.968], [-3.65, 9.266, 18.001], [-0.068, 2.122, 18.012], [-1.806, 5.713, 18.051], [-11.494, 14.276, 18.524], [0.183, 4.455, 18.524], [-1.633, 8.044, 18.538], [-3.456, 11.613, 18.521], [-9.691, 10.728, 18.52], [-9.456, 13.071, 19.071], [2.174, 3.208, 19.074], [0.4, 6.814, 19.036], [-5.897, 5.919, 19.09], [-7.688, 9.49, 19.072], [-8.976, 15.53, 19.37], [2.673, 5.672, 19.384], [-3.591, 4.805, 19.403], [-5.428, 8.416, 19.405], [-7.21, 11.967, 19.377], [-11.245, 12.172, 20.468], [0.393, 2.34, 20.486], [-1.367, 5.923, 20.492], [-3.2, 9.501, 20.485], [-5.011, 13.081, 20.467], [-10.75, 14.639, 20.822], [0.898, 4.822, 20.8], [-0.912, 8.396, 20.814], [-7.196, 7.505, 20.802], [-8.982, 11.08, 20.821], [2.887, 3.577, 21.363], [1.124, 7.167, 21.317], [-5.169, 6.276, 21.349], [-6.976, 9.853, 21.352], [-8.754, 13.419, 21.382], [-8.512, 15.753, 21.911], [-1.347, 1.454, 21.9], [-3.145, 5.048, 21.879], [-4.962, 8.62, 21.886], [-6.754, 12.194, 21.903], [-12.489, 13.766, 22.257], [-0.853, 3.933, 22.205], [-2.672, 7.518, 22.21], [-4.489, 11.093, 22.199], [-6.256, 14.664, 22.252], [-10.291, 14.88, 23.354], [1.34, 5.073, 23.303], [-0.442, 8.617, 23.282], [-6.741, 7.737, 23.288], [-8.515, 11.309, 23.34], [3.606, 3.945, 23.656], [-2.644, 3.071, 23.594], [-4.453, 6.636, 23.633], [-6.254, 10.194, 23.645], [-8.039, 13.791, 23.707], [-0.646, 1.826, 24.21], [-2.402, 5.43, 24.132], [-4.21, 8.985, 24.139], [-6.036, 12.551, 24.17], [-7.774, 16.129, 24.226]]}}, {"contact_face": "(10-10)", "contact_strains_percent": [5.8, -3.2], "area_angstrom2": 119.8, "formula": "Cd24Ga75Ni47Te54Zn24", "electron_barrier_eV": 0.58, "hole_barrier_eV": 0.89, "interface_energy_J_per_m2": 1.13, "rough_electron_barriers_at_the_semiconductors_upper_and_lower_faces_from_the_field_in_its_middle_eV": [0.42, 0.75], "k_mesh": [4, 2, 1], "largest_force_eV_per_angstrom": 0.042, "relaxation_settled": true, "thickest_mixed_layer_angstrom": 0.0, "contact_atoms": 122, "contact_atoms_over_3.6_angstrom_from_the_semiconductors": 89, "structure_from_the_learned_potential": {"lattice_angstrom": [[4.468, 8.936, 0.0], [-8.936, 8.936, 0.0], [-2.622, 3.585, 41.755]], "species": ["Ga", "Ga", "Ga", "Ga", "Ga", "Ga", "Ni", "Ni", "Ni", "Ni", "Ni", "Ni", "Ga", "Ga", "Ga", "Ga", "Ga", "Ni", "Ni", "Ni", "Ni", "Ga", "Ni", "Ni", "Ga", "Ga", "Ga", "Ga", "Ga", "Ga", "Te", "Te", "Te", "Te", "Te", "Te", "Cd", "Cd", "Cd", "Cd", "Cd", "Cd", "Te", "Te", "Te", "Te", "Te", "Te", "Zn", "Zn", "Zn", "Zn", "Zn", "Zn", "Te", "Te", "Te", "Te", "Te", "Te", "Cd", "Cd", "Cd", "Cd", "Cd", "Cd", "Te", "Te", "Te", "Te", "Te", "Te", "Zn", "Zn", "Zn", "Zn", "Zn", "Zn", "Te", "Te", "Te", "Te", "Te", "Te", "Cd", "Cd", "Cd", "Cd", "Cd", "Cd", "Te", "Te", "Te", "Te", "Te", "Te", "Zn", "Zn", "Zn", "Zn", "Zn", "Zn", "Te", "Te", "Te", "Te", "Te", "Te", "Cd", "Cd", "Cd", "Cd", "Cd", "Cd", "Te", "Te", "Te", "Te", "Te", "Te", "Zn", "Zn", "Zn", "Zn", "Zn", "Zn", "Te", "Te", "Te", "Te", "Te", "Te", "Ga", "Ga", "Ga", "Ni", "Ni", "Ni", "Ga", "Ni", "Ni", "Ga", "Ga", "Ga", "Ga", "Ga", "Ni", "Ga", "Ni", "Ga", "Ga", "Ni", "Ni", "Ni", "Ga", "Ni", "Ga", "Ga", "Ga", "Ga", "Ga", "Ga", "Ga", "Ga", "Ga", "Ga", "Ga", "Ga", "Ga", "Ga", "Ni", "Ni", "Ni", "Ni", "Ni", "Ni", "Ni", "Ni", "Ni", "Ni", "Ni", "Ni", "Ga", "Ga", "Ga", "Ga", "Ga", "Ga", "Ga", "Ga", "Ga", "Ga", "Ga", "Ga", "Ga", "Ga", "Ga", "Ga", "Ga", "Ga", "Ni", "Ni", "Ni", "Ni", "Ni", "Ni", "Ni", "Ni", "Ni", "Ni", "Ni", "Ni", "Ga", "Ga", "Ga", "Ga", "Ga", "Ga", "Ga", "Ga", "Ga", "Ga", "Ga", "Ga"], "cartesian_positions_angstrom": [[-6.606, 9.982, -16.38], [-2.881, 8.503, -16.319], [-0.598, 12.934, -16.281], [-1.389, 2.568, -16.276], [0.964, 6.978, -16.291], [-4.337, 14.422, -16.282], [-0.263, 4.776, -16.296], [-3.996, 6.252, -16.288], [-7.714, 7.722, -16.261], [-5.486, 12.166, -16.223], [1.983, 9.242, -16.18], [-1.76, 10.665, -16.142], [-1.633, 6.511, -15.423], [-0.154, 0.524, -15.372], [-5.459, 7.961, -15.347], [-3.138, 12.389, -15.223], [0.624, 10.956, -15.166], [-2.06, 14.62, -15.175], [0.966, 2.796, -15.182], [3.262, 7.227, -15.193], [-2.768, 4.267, -15.078], [2.195, 5.006, -15.066], [-0.4, 8.741, -15.026], [-4.188, 10.129, -14.984], [-0.377, 4.379, -13.946], [-4.288, 5.863, -13.949], [-5.795, 11.502, -13.915], [-3.65, 16.176, -13.812], [-1.971, 10.114, -13.733], [1.893, 8.563, -13.738], [-0.554, 7.222, -13.01], [-8.166, 10.425, -12.968], [-4.446, 8.558, -12.868], [-1.975, 13.606, -12.794], [-2.554, 3.972, -12.48], [-5.858, 13.759, -12.337], [-6.946, 7.148, -11.309], [2.188, 10.265, -11.297], [-2.041, 10.864, -11.226], [2.211, 7.367, -11.093], [-2.288, 6.383, -10.768], [-6.743, 11.709, -10.597], [-4.666, 6.702, -9.372], [0.074, 11.076, -9.355], [-4.294, 11.149, -9.36], [-4.492, 15.742, -9.307], [-0.185, 2.23, -9.277], [0.07, 6.662, -9.242], [-4.478, 4.443, -7.88], [-4.46, 8.924, -7.855], [-4.441, 13.414, -7.874], [0.016, 0.031, -7.798], [-0.009, 4.434, -7.785], [-0.015, 8.916, -7.815], [-2.234, 13.403, -6.376], [-6.702, 8.936, -6.376], [2.234, 4.468, -6.376], [2.234, 8.936, -6.376], [-2.234, 4.468, -6.376], [-2.234, 8.936, -6.376], [-2.234, 11.169, -4.653], [-6.702, 6.702, -4.653], [-6.702, 11.169, -4.653], [2.234, 6.702, -4.653], [-2.234, 2.234, -4.653], [-2.234, 6.702, -4.653], [0.0, 11.169, -2.929], [-4.468, 6.702, -2.929], [-4.468, 11.169, -2.929], [-4.468, 15.637, -2.929], [0.0, 2.234, -2.929], [0.0, 6.702, -2.929], [-4.468, 4.468, -1.464], [-4.468, 8.936, -1.464], [-4.468, 13.403, -1.464], [0.0, 0.0, -1.464], [0.0, 4.468, -1.464], [0.0, 8.936, -1.464], [-2.234, 13.403, 0.0], [-6.702, 8.936, 0.0], [2.234, 4.468, 0.0], [2.234, 8.936, 0.0], [-2.234, 4.468, 0.0], [-2.234, 8.936, 0.0], [-2.234, 11.169, 1.724], [-6.702, 6.702, 1.724], [-6.702, 11.169, 1.724], [2.234, 6.702, 1.724], [-2.234, 2.234, 1.724], [-2.234, 6.702, 1.724], [0.0, 11.169, 3.447], [-4.468, 6.702, 3.447], [-4.468, 11.169, 3.447], [-4.468, 15.637, 3.447], [0.0, 2.234, 3.447], [0.0, 6.702, 3.447], [-4.468, 4.468, 4.912], [-4.468, 8.936, 4.912], [-4.468, 13.403, 4.912], [0.0, 0.0, 4.912], [0.0, 4.468, 4.912], [0.0, 8.936, 4.912], [-2.234, 13.403, 6.376], [-6.702, 8.936, 6.376], [2.234, 4.468, 6.376], [2.234, 8.936, 6.376], [-2.234, 4.468, 6.376], [-2.234, 8.936, 6.376], [-2.362, 11.168, 8.063], [-6.565, 6.705, 8.073], [-6.686, 11.167, 8.094], [2.198, 6.704, 8.095], [-2.132, 2.23, 8.096], [-2.322, 6.707, 8.074], [-0.042, 11.252, 9.652], [-4.391, 15.571, 9.708], [-0.087, 6.622, 9.795], [0.07, 2.141, 9.908], [-4.504, 11.069, 9.937], [-4.442, 6.878, 9.961], [-0.179, 9.005, 11.007], [-4.495, 4.519, 11.128], [-4.404, 13.372, 11.173], [-8.708, 8.738, 11.309], [0.056, 4.409, 11.333], [-4.509, 9.021, 11.73], [2.158, 8.737, 12.249], [-2.211, 13.673, 12.629], [-2.347, 4.131, 12.699], [-6.588, 13.619, 12.739], [-2.026, 9.045, 12.914], [-6.85, 8.968, 13.267], [-1.077, 11.557, 13.911], [0.893, 6.852, 13.907], [-1.494, 1.685, 13.92], [1.202, 11.921, 14.963], [-1.07, 7.686, 14.955], [0.601, 1.477, 15.043], [-2.064, 5.414, 15.081], [2.767, 5.986, 15.14], [-2.341, 13.419, 15.139], [1.635, 3.726, 15.181], [3.871, 8.204, 15.227], [0.265, 9.706, 15.341], [-5.798, 6.734, 15.282], [-3.535, 11.293, 15.389], [0.24, 5.564, 16.085], [-3.861, 15.068, 16.062], [-7.155, 8.464, 16.138], [-4.496, 4.738, 16.18], [-0.852, 3.311, 16.16], [2.566, 10.006, 16.244], [-3.432, 6.984, 16.224], [-4.961, 12.895, 16.279], [-6.064, 10.699, 16.246], [-1.167, 11.446, 16.314], [-2.393, 9.233, 16.285], [1.505, 7.722, 16.37], [-2.726, 12.947, 17.432], [-5.002, 8.387, 17.302], [0.252, 0.968, 17.381], [2.407, 5.361, 17.396], [1.019, 11.44, 17.391], [-1.241, 6.979, 17.341], [-3.942, 6.058, 18.515], [-1.69, 10.53, 18.562], [-5.408, 12.003, 18.561], [-3.194, 16.456, 18.434], [-0.209, 4.585, 18.495], [2.05, 9.062, 18.583], [-0.577, 12.796, 18.551], [-2.874, 8.305, 18.528], [-6.537, 9.776, 18.517], [-4.343, 14.281, 18.554], [-1.308, 2.387, 18.509], [0.877, 6.819, 18.539], [-5.31, 7.755, 19.687], [-3.071, 12.226, 19.726], [2.14, 4.781, 19.708], [-0.076, 0.306, 19.684], [-1.578, 6.287, 19.664], [0.661, 10.746, 19.707], [-1.997, 14.498, 19.7], [-4.217, 10.008, 19.705], [1.004, 2.57, 19.685], [3.234, 7.035, 19.702], [-2.714, 4.078, 19.688], [-0.5, 8.538, 19.698], [-4.639, 13.638, 20.865], [-6.874, 9.146, 20.837], [-1.643, 1.735, 20.832], [0.57, 6.187, 20.848], [-0.914, 12.16, 20.857], [-3.16, 7.663, 20.842], [-5.813, 6.805, 21.984], [-3.581, 11.285, 22.017], [1.637, 3.833, 21.996], [3.871, 8.289, 21.984], [-2.088, 5.336, 21.986], [0.149, 9.797, 21.989], [-2.493, 13.541, 22.028], [-4.724, 9.074, 22.004], [0.495, 1.617, 21.991], [2.72, 6.094, 22.02], [1.241, 12.068, 21.983], [-1.0, 7.594, 21.99], [-7.194, 8.505, 23.156], [-4.949, 12.996, 23.181], [0.267, 5.548, 23.152], [2.48, 10.001, 23.142], [-3.466, 7.032, 23.157], [-1.232, 11.51, 23.171], [-3.876, 15.231, 23.216], [-6.114, 10.768, 23.15], [-0.894, 3.316, 23.13], [1.344, 7.795, 23.185], [-4.622, 4.826, 23.2], [-2.382, 9.297, 23.163], [2.399, 5.422, 24.349], [0.134, 0.915, 24.289], [0.908, 11.395, 24.266], [-1.297, 6.972, 24.294], [-2.802, 12.894, 24.363], [-5.074, 8.366, 24.309]]}, "structure_relaxed_in_r2scan": {"lattice_angstrom": [[4.468, 8.936, 0.0], [-8.936, 8.936, 0.0], [-2.634, 3.582, 41.735]], "species": ["Ga", "Ga", "Ga", "Ga", "Ga", "Ga", "Ni", "Ni", "Ni", "Ni", "Ni", "Ni", "Ga", "Ga", "Ga", "Ga", "Ga", "Ni", "Ni", "Ni", "Ni", "Ga", "Ni", "Ni", "Ga", "Ga", "Ga", "Ga", "Ga", "Ga", "Te", "Te", "Te", "Te", "Te", "Te", "Cd", "Cd", "Cd", "Cd", "Cd", "Cd", "Te", "Te", "Te", "Te", "Te", "Te", "Zn", "Zn", "Zn", "Zn", "Zn", "Zn", "Te", "Te", "Te", "Te", "Te", "Te", "Cd", "Cd", "Cd", "Cd", "Cd", "Cd", "Te", "Te", "Te", "Te", "Te", "Te", "Zn", "Zn", "Zn", "Zn", "Zn", "Zn", "Te", "Te", "Te", "Te", "Te", "Te", "Cd", "Cd", "Cd", "Cd", "Cd", "Cd", "Te", "Te", "Te", "Te", "Te", "Te", "Zn", "Zn", "Zn", "Zn", "Zn", "Zn", "Te", "Te", "Te", "Te", "Te", "Te", "Cd", "Cd", "Cd", "Cd", "Cd", "Cd", "Te", "Te", "Te", "Te", "Te", "Te", "Zn", "Zn", "Zn", "Zn", "Zn", "Zn", "Te", "Te", "Te", "Te", "Te", "Te", "Ga", "Ga", "Ga", "Ni", "Ni", "Ni", "Ga", "Ni", "Ni", "Ga", "Ga", "Ga", "Ga", "Ga", "Ni", "Ga", "Ni", "Ga", "Ga", "Ni", "Ni", "Ni", "Ga", "Ni", "Ga", "Ga", "Ga", "Ga", "Ga", "Ga", "Ga", "Ga", "Ga", "Ga", "Ga", "Ga", "Ga", "Ga", "Ni", "Ni", "Ni", "Ni", "Ni", "Ni", "Ni", "Ni", "Ni", "Ni", "Ni", "Ni", "Ga", "Ga", "Ga", "Ga", "Ga", "Ga", "Ga", "Ga", "Ga", "Ga", "Ga", "Ga", "Ga", "Ga", "Ga", "Ga", "Ga", "Ga", "Ni", "Ni", "Ni", "Ni", "Ni", "Ni", "Ni", "Ni", "Ni", "Ni", "Ni", "Ni", "Ga", "Ga", "Ga", "Ga", "Ga", "Ga", "Ga", "Ga", "Ga", "Ga", "Ga", "Ga"], "cartesian_positions_angstrom": [[-6.594, 9.992, -16.393], [-2.86, 8.503, -16.336], [-0.596, 12.933, -16.293], [-1.359, 2.573, -16.29], [0.967, 6.98, -16.298], [-4.326, 14.405, -16.304], [-0.26, 4.796, -16.33], [-3.973, 6.264, -16.305], [-7.718, 7.728, -16.259], [-5.466, 12.171, -16.253], [2.008, 9.255, -16.202], [-1.732, 10.673, -16.147], [-1.62, 6.514, -15.42], [-0.124, 0.545, -15.364], [-5.449, 7.961, -15.366], [-3.121, 12.381, -15.212], [0.643, 10.967, -15.169], [-2.094, 14.593, -15.186], [0.982, 2.822, -15.172], [3.263, 7.228, -15.192], [-2.78, 4.265, -15.078], [2.214, 5.007, -15.068], [-0.377, 8.748, -15.016], [-4.174, 10.119, -14.987], [-0.388, 4.388, -13.988], [-4.313, 5.853, -13.984], [-5.786, 11.499, -13.954], [-3.674, 16.169, -13.801], [-1.982, 10.105, -13.738], [1.873, 8.595, -13.782], [-0.536, 7.208, -13.008], [-8.163, 10.43, -12.967], [-4.465, 8.513, -12.878], [-1.921, 13.583, -12.786], [-2.503, 3.978, -12.486], [-5.821, 13.743, -12.352], [-7.02, 7.119, -11.325], [2.202, 10.241, -11.344], [-2.031, 10.825, -11.234], [2.184, 7.345, -11.114], [-2.316, 6.404, -10.77], [-6.751, 11.696, -10.614], [-4.684, 6.704, -9.359], [0.09, 11.08, -9.366], [-4.306, 11.144, -9.362], [-4.527, 15.746, -9.29], [-0.186, 2.24, -9.269], [0.043, 6.671, -9.236], [-4.478, 4.437, -7.895], [-4.461, 8.924, -7.863], [-4.446, 13.408, -7.886], [0.017, 0.045, -7.801], [-0.009, 4.441, -7.789], [-0.018, 8.935, -7.824], [-2.234, 13.403, -6.376], [-6.702, 8.936, -6.376], [2.234, 4.468, -6.376], [2.234, 8.936, -6.376], [-2.234, 4.468, -6.376], [-2.234, 8.936, -6.376], [-2.234, 11.169, -4.653], [-6.702, 6.702, -4.653], [-6.702, 11.169, -4.653], [2.234, 6.702, -4.653], [-2.234, 2.234, -4.653], [-2.234, 6.702, -4.653], [0.0, 11.169, -2.929], [-4.468, 6.702, -2.929], [-4.468, 11.169, -2.929], [-4.468, 15.637, -2.929], [0.0, 2.234, -2.929], [0.0, 6.702, -2.929], [-4.468, 4.468, -1.464], [-4.468, 8.936, -1.464], [-4.468, 13.403, -1.464], [0.0, 0.0, -1.464], [0.0, 4.468, -1.464], [0.0, 8.936, -1.464], [-2.234, 13.403, 0.0], [-6.702, 8.936, 0.0], [2.234, 4.468, 0.0], [2.234, 8.936, 0.0], [-2.234, 4.468, 0.0], [-2.234, 8.936, 0.0], [-2.234, 11.169, 1.724], [-6.702, 6.702, 1.724], [-6.702, 11.169, 1.724], [2.234, 6.702, 1.724], [-2.234, 2.234, 1.724], [-2.234, 6.702, 1.724], [0.0, 11.169, 3.447], [-4.468, 6.702, 3.447], [-4.468, 11.169, 3.447], [-4.468, 15.637, 3.447], [0.0, 2.234, 3.447], [0.0, 6.702, 3.447], [-4.468, 4.468, 4.912], [-4.468, 8.936, 4.912], [-4.468, 13.403, 4.912], [0.0, 0.0, 4.912], [0.0, 4.468, 4.912], [0.0, 8.936, 4.912], [-2.234, 13.403, 6.376], [-6.702, 8.936, 6.376], [2.234, 4.468, 6.376], [2.234, 8.936, 6.376], [-2.234, 4.468, 6.376], [-2.234, 8.936, 6.376], [-2.36, 11.169, 8.079], [-6.574, 6.703, 8.091], [-6.69, 11.169, 8.109], [2.191, 6.704, 8.11], [-2.136, 2.229, 8.107], [-2.318, 6.706, 8.082], [-0.038, 11.258, 9.65], [-4.404, 15.569, 9.708], [-0.093, 6.617, 9.795], [0.066, 2.143, 9.903], [-4.507, 11.072, 9.938], [-4.44, 6.886, 9.951], [-0.202, 9.012, 11.013], [-4.499, 4.527, 11.132], [-4.412, 13.372, 11.194], [-8.711, 8.726, 11.324], [0.043, 4.398, 11.336], [-4.527, 9.033, 11.752], [2.148, 8.738, 12.223], [-2.208, 13.72, 12.608], [-2.356, 4.153, 12.727], [-6.627, 13.616, 12.756], [-2.035, 9.056, 12.931], [-6.893, 8.986, 13.283], [-1.138, 11.585, 13.931], [0.909, 6.876, 13.92], [-1.554, 1.659, 13.934], [1.158, 11.912, 14.95], [-1.049, 7.689, 14.952], [0.567, 1.468, 15.042], [-2.045, 5.431, 15.085], [2.766, 5.993, 15.165], [-2.309, 13.411, 15.144], [1.622, 3.718, 15.199], [3.865, 8.183, 15.26], [0.254, 9.704, 15.341], [-5.805, 6.708, 15.383], [-3.552, 11.26, 15.41], [0.241, 5.546, 16.116], [-3.852, 15.055, 16.082], [-7.16, 8.466, 16.143], [-4.462, 4.739, 16.21], [-0.862, 3.316, 16.176], [2.57, 10.001, 16.248], [-3.427, 6.975, 16.251], [-4.961, 12.888, 16.306], [-6.084, 10.714, 16.271], [-1.13, 11.458, 16.33], [-2.373, 9.236, 16.292], [1.47, 7.724, 16.385], [-2.73, 12.934, 17.429], [-4.985, 8.424, 17.286], [0.256, 0.977, 17.381], [2.388, 5.343, 17.398], [1.033, 11.434, 17.4], [-1.232, 6.99, 17.337], [-3.932, 6.058, 18.518], [-1.683, 10.532, 18.558], [-5.401, 11.996, 18.572], [-3.197, 16.455, 18.435], [-0.208, 4.588, 18.504], [2.056, 9.06, 18.584], [-0.577, 12.795, 18.554], [-2.866, 8.308, 18.531], [-6.54, 9.78, 18.533], [-4.35, 14.276, 18.553], [-1.312, 2.39, 18.515], [0.879, 6.814, 18.552], [-5.309, 7.76, 19.666], [-3.061, 12.235, 19.722], [2.158, 4.782, 19.708], [-0.07, 0.309, 19.675], [-1.571, 6.293, 19.659], [0.675, 10.749, 19.713], [-1.993, 14.504, 19.696], [-4.213, 10.01, 19.704], [1.004, 2.576, 19.678], [3.238, 7.037, 19.698], [-2.712, 4.081, 19.7], [-0.498, 8.544, 19.694], [-4.627, 13.644, 20.864], [-6.874, 9.131, 20.83], [-1.635, 1.731, 20.828], [0.573, 6.186, 20.843], [-0.907, 12.155, 20.853], [-3.167, 7.658, 20.827], [-5.802, 6.801, 21.975], [-3.578, 11.285, 22.01], [1.64, 3.83, 21.98], [3.88, 8.285, 21.976], [-2.078, 5.335, 21.982], [0.163, 9.794, 21.989], [-2.484, 13.531, 22.016], [-4.72, 9.07, 21.987], [0.497, 1.608, 21.971], [2.724, 6.093, 22.0], [1.245, 12.064, 21.978], [-1.004, 7.595, 21.969], [-7.179, 8.507, 23.14], [-4.95, 13.001, 23.157], [0.27, 5.544, 23.122], [2.49, 9.999, 23.127], [-3.462, 7.036, 23.129], [-1.218, 11.517, 23.161], [-3.864, 15.226, 23.204], [-6.117, 10.77, 23.137], [-0.889, 3.312, 23.125], [1.35, 7.785, 23.169], [-4.607, 4.828, 23.186], [-2.374, 9.298, 23.144], [2.399, 5.414, 24.331], [0.143, 0.915, 24.276], [0.916, 11.393, 24.259], [-1.3, 6.967, 24.279], [-2.814, 12.879, 24.348], [-5.073, 8.366, 24.294]]}}], "notes_on_the_results": {"notes": ["in cells 1, 2 and 3 the two interfaces together are rich in the semiconductor's anions, as the search could choose among a face's endings and add atoms; a real contact with fewer to draw on could have another barrier", "the search could add or remove atoms at the chemical potentials given, as if from a reservoir, and the interface energy includes what that gained; had the two crystals been their only source, with pure elements left over or the alloy's proportions shifted, the same cells would give 1.51 J/m², or less if those elements reacted in turn", "along (001) this ordered alloy is a stack of pure planes, and the search tried only three of each face's four endings, so which parent compound's layer meets the contact, and a surplus of up to a plane, may come from that limit or from only a slight preference"]}, "run_times": ["structure search with the learned potential PET-MAD, 5 runs (140 to 229 atoms): 823 to 1,396 s each on 16 vCPUs (AMD EPYC).", "r²SCAN relaxation in our DFT code, 3 runs (218 to 229 atoms): 388 to 780 s each on 60 vCPUs (AMD EPYC).", "r²SCAN single point in our DFT code (218 atoms): 1,209 s on 60 vCPUs (AMD EPYC).", "r²SCAN single point in our DFT code, 2 runs (224 to 229 atoms): 269 to 792 s each on 60 vCPUs (AMD EPYC, Intel Xeon)."]}